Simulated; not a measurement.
{"molecule": "GeHI2", "what": "The cross section and rate for the ionisation of diiodogermyl radical by electrons, with its polarisability, in the gas", "formula": "HGeI2", "about": "Each species is calculated as one molecule in vacuum, in its lowest form found. Molecules are chosen to fill series, and some have never been made.", "series": ["The ions of MHI2, in the gas", "The ions of GeI2X, in the gas", "The ions of GeHX2, in the gas", "The ions of GeHₙI2, in the gas", "The ions of GeH₃₋ₙIₙ, in the gas", "The ions of GeHIₙ, in the gas"], "method": {"structure": "The lowest form found of the neutral, a doublet, from starts that the learned potential OrbMol-v2 proposed. It was relaxed in ωB97X-D3(BJ), in PySCF.", "cross_section": "The binary-encounter-Bethe (BEB) model of Kim and Rudd (Phys. Rev. A 50, 3954), a formula with no fitted constant, on the binding and kinetic energies of Hartree–Fock orbitals from PySCF 2.15.1. Those are in def2-TZVP. The level with the largest share (90%) of the orbital that ωB97X-D3(BJ)'s ion lacks is moved to ωB97M-V's vertical ionisation energy, as is any that lies above that, and the others keep Hartree–Fock's energies, which are often too deep. The rates depend strongly on those levels, so they're rougher than the peak. It's the total over all the ions that a collision gives, but leaves out excitation followed by autoionisation. Orbitals of like energies are listed together. Atoms beyond Ne have that basis uncontracted, and SBKJC core potentials, after Huo and Kim (Chem. Phys. Lett. 319, 576). Ionisation from those cores is left out.", "on_G₀W₀'s_levels": "The same sum, on ωB97X-D3(BJ)'s orbitals in that basis, with their binding energies from PySCF's G₀W₀ (density-fitted, by analytic continuation), and with no level moved. Each estimates a band of the photoelectron spectrum, without spin–orbit coupling, though beyond about 20 eV a real band often breaks up into satellites. Levels that DFT puts deeper than 40 eV only keep DFT's energies, and are marked so. A level's make-up is Löwdin's, in the free atoms' orbitals. Each spin has levels of its own, which only roughly stand for the ion's multiplets.", "dipole_and_polarisability": "ωB97M-V without its VV10 term, in PySCF, with all electrons in x2c-TZVPPall and diffuse functions. The polarisability is the electronic part alone, from the dipole in small static fields."}, "checks_against_measurements": ["On 13 measured peak cross sections of main-group molecules (etchants, CO2 and halides of Si, Ga, Ge and Sn), BEB on Hartree–Fock's levels is off by a mean of 1.54 Å² (20.6%), and it misses the limits that were set beforehand (20% in values, 50% in their differences, and 85% of those with the right sign). Its mean signed error is -9.8%, and its largest is 3.71 Å². Its differences between related molecules are 38% off, and 10 of the 11 that are clearly not zero have the right sign. On those 13, BEB on G₀W₀'s levels is off by 22.7%, and misses the limits too. On 7 more (alcohols, oxides of nitrogen and C2H2), which are too few to judge, the two are off by 12.5% and 20.6%, or 16.1% and 19.5% with a rough value for SiMe4.", "The rates, and the cross sections away from the peak, aren't checked.", "On 240 measured photoelectron bands up to 20 eV, of 50 small closed-shell molecules with no metal (matched in order), G₀W₀ is off by a mean of 0.24 eV (1.6%) and at most 1.0 eV, which passes the limit of 3% that was set beforehand. On 58 measured first bands of closed shells, many with heavy atoms, G₀W₀ is off by a mean of 0.15 eV (1.3%) and at most 0.5 eV, which passes the limit of 3% that was set beforehand. Radicals' aren't checked.", "On 16 measured polarisabilities (of hydrides, halides, three metallocenes and OsO4), ωB97M-V is off by a mean of 0.31 Å³ (3.6%), which passes the limit of 6% that was set beforehand, as do its trends. It had no case like this one, so this counts as unchecked."], "vertical_ionisation_energy_eV": {"ωB97M-V": 8.39, "PBE0-D3(BJ)": 8.3, "r²SCAN-D4": 8.3, "B2GP-PLYP-D3(BJ)": 8.23, "CCSD(T)": 8.23}, "Hartree–Fock_orbitals_[binding_eV,kinetic_eV,electrons]": [[9.1, 14.4, 1, "moved to the ionisation energy"], [10.2, 13.6, 3], [10.5, 13.3, 3], [10.9, 11.7, 1], [11.7, 11.3, 1], [12.0, 13.2, 1], [12.5, 13.2, 1], [12.9, 12.6, 1], [13.7, 12.8, 1], [18.1, 10.8, 1], [19.4, 10.7, 1], [24.4, 10.3, 2], [25.3, 8.8, 2]], "BEB_cross_section_Å²": {"10 eV": 0.253, "12 eV": 1.59, "15 eV": 4.45, "20 eV": 8.17, "30 eV": 12.2, "50 eV": 14.3, "70 eV": 14.0, "100 eV": 12.7, "200 eV": 9.09, "500 eV": 4.94, "1000 eV": 2.9}, "its_peak": {"eV": 54, "Å²": 14.3}, "BEB_rate_coefficient_for_Maxwellian_electrons_m³_per_s": {"kT = 2 eV": {"value": 8e-16, "with_the_methods'_highest_and_lowest_ionisation_energies": [8e-16, 8.3e-16]}, "kT = 3 eV": {"value": 5.6e-15, "with_the_methods'_highest_and_lowest_ionisation_energies": [5.6e-15, 5.7e-15]}, "kT = 5 eV": {"value": 3.1e-14, "with_the_methods'_highest_and_lowest_ionisation_energies": [3.1e-14, 3.1e-14]}, "kT = 10 eV": {"value": 1.3e-13, "with_the_methods'_highest_and_lowest_ionisation_energies": [1.3e-13, 1.3e-13]}}, "on_G₀W₀'s_levels": {"G₀W₀_levels_[binding_eV,kinetic_eV,electrons,make-up]": [[8.6, 14.6, 1, "46% I 5p, 35% Ge 4p"], [9.8, 13.7, 3, "100% I 5p"], [10.2, 13.5, 3, "94% I 5p"], [10.6, 11.6, 1, "85% I 5p"], [11.1, 11.4, 1, "72% I 5p, 25% Ge 4p"], [11.7, 13.2, 1, "71% I 5p, 23% Ge 4p"], [12.0, 13.3, 1, "72% I 5p, 22% Ge 4p"], [12.3, 12.6, 1, "40% I 5p, 33% Ge 4p"], [12.8, 12.9, 1, "34% Ge 4p, 33% I 5p"], [16.8, 10.8, 1, "42% Ge 4s"], [17.4, 10.8, 1, "45% Ge 4s"], [21.2, 10.6, 2, "88% I 5s"], [21.9, 8.9, 2, "74% I 5s"]], "BEB_cross_section_Å²": {"10 eV": 0.264, "12 eV": 1.96, "15 eV": 5.12, "20 eV": 9.08, "30 eV": 13.5, "50 eV": 15.6, "70 eV": 15.1, "100 eV": 13.6, "200 eV": 9.7, "500 eV": 5.24, "1000 eV": 3.07}, "its_peak": {"eV": 52, "Å²": 15.6}, "BEB_rate_coefficient_for_Maxwellian_electrons_m³_per_s": {"kT = 2 eV": 9.3e-16, "kT = 3 eV": 6.4e-15, "kT = 5 eV": 3.5e-14, "kT = 10 eV": 1.4e-13}, "agreement": "Its first level, at 8.59 eV, is 1% above ωB97M-V's vertical ionisation energy without its spin–orbit shift. Its peak is 8% above that on Hartree–Fock's levels, and its rate at kT = 3 eV is 15% above theirs."}, "in_ωB97M-V": {"dipole_moment_D": 1.12, "mean_polarisability_Å³": 16.1}, "atoms_in_ωB97X-D3(BJ)_Å": "Ge 0.000 0.000 0.000; H 1.142 -0.823 -0.642; I 0.779 2.352 0.180; I -0.432 -0.932 2.262", "run_times": ["ωB97X-D3(BJ) relaxations of a neutral species, with its vibrations, and its single points in four functionals and with spin–orbit coupling, and its ions at that structure, its Hartree–Fock orbitals and its dipole in small fields, in PySCF (4 atoms): 538 s on 4 vCPUs (AMD EPYC).", "ωB97X-D3(BJ) single points of a neutral and its cation, with the neutral's Hartree–Fock orbitals and G0W0 levels, in PySCF (4 atoms): 44 s on 4 vCPUs (Intel Xeon)."]}